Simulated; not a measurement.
{"formula": "Li2PaMoO6", "space_group": "P-1", "property": "refractive index and optical absorption", "method": {"name": "r²SCAN by independent particles, moved to HSE06's gap, without excitons, local fields, phonons or spin–orbit coupling", "program": "dft", "known_error": "We have no test on magnets, and in our tests on 54 other crystals with direct gaps over 1.2 eV, it missed the refractive index measured below the gap by 3% on average."}, "notes": ["Spin–orbit coupling, which is left out, may change the gap and this spectrum.", "The onsets share the error of HSE06's gap. In our one test on a magnet of a 4d or 5d metal HSE06's gap was about 2 eV wider than the measured one, and in 44 magnetic insulators of 3d metals it missed by 0.7 eV on average.", "Coordinates of k are in the reciprocal axes of the conventional cell.", "The remaining notes are on the crystal's structure and ground state.", "Few compounds of Pa have been made, so a missing competing phase is likelier than usual.", "r²SCAN can choose the wrong magnetic order, or give one to a crystal that really has none."], "caution": "Some of these results are doubtful; see the notes after them.", "structure": {"cell": {"a": 5.133, "b": 5.181, "c": 5.818, "alpha": 64.72, "beta": 64.15, "gamma": 60.55}, "sites": [["Li", "2i", 0.2119, 0.194, 0.3878], ["Pa", "1a", 0, 0, 0], ["Mo", "1h", 0.5, 0.5, 0.5], ["O", "2i", 0.1188, 0.7633, 0.723], ["O", "2i", 0.2633, 0.5885, 0.2823], ["O", "2i", 0.3901, 0.1289, 0.7267]], "relaxed_in": "r²SCAN", "starting_structure": "a calculated one from the Alexandria database"}, "values": {"refractive_index_at_long_wavelengths": 2.36, "electronic_permittivity": 5.55, "refractive_index_at_589_nm": 1.88, "refractive_index_at_589_nm_by_polarisation": {"at 12° from b": 1.74, "nearly perpendicular to the ab plane": 1.95, "at 39° from a": 1.97}, "birefringence_at_long_wavelengths": 0.271, "birefringence_at_589_nm": 0.23, "abbe_number": null, "onset_of_direct_absorption_at_1_per_μm_eV": 1.64, "onset_above_band_gap_eV": 0.03, "onset_of_direct_absorption_at_10_per_μm_eV": 1.73, "direct_absorption_at_589_nm_per_μm": 13, "efficiency_of_an_ideal_solar_cell_0.5_μm_thick_by_direct_absorption_percent": 26.1}, "ground_state": {"method": "r²SCAN", "program": "dft", "energy_above_hull_meV_per_atom": 103, "magnetic_order": "ferromagnetic", "kind_of_order_is_decided_in_this_method": false}, "notes_on_the_results": {"notes": ["Every transition is moved up by 1.25 eV, which makes the least direct gap 1.64 eV, as in HSE06. The band gap in HSE06 is 1.62 eV, and without phonons nothing is absorbed between the two.", "The transition across r²SCAN's least direct gap, at a point near k = (0.49, 0.5, 0.23), is weak: its Kane energy 2|p|²/m is 0.10 eV, as a mean over polarisations. No transition at that point up to 3.0 eV higher has a mean Kane energy of 1 eV. But absorption is strong just above that gap, so the transition across the least direct gap doesn't describe the edge.", "The polarisations' onsets lie close together: their spread, from where one reaches 1 per μm to where all do, is 0.06 eV.", "Up to 9 eV, the mean ε₂, smoothed by 0.1 eV, has peaks of 4.0 at 1.9 eV, 1.0 at 3.4 eV and 6.7 at 5.7 eV.", "Light of 589 nm lies above the direct gap, so the index there is the real part of a complex one, which we haven't tested and which can change fast with the wavelength. The mean index doesn't rise from 656 nm to 486, where it is 2.46 and 2.13, so it has no Abbe number.", "Sunlight (AM1.5G) offers 24.9 mA/cm² above the band gap of 1.62 eV, of which a film 500 nm thick on a mirror, with no reflection at its front, absorbs 21.5. With only the radiative loss of a perfect absorber with that gap, a film's efficiency would be 26.1%. That is as uncertain as the absorption near the edge.", "The shift exceeds the gap that it corrects, so the strength of the absorption near the edge is uncertain. Where that absorption is strong, the index is uncertain too, even at long wavelengths. In a magnet one shift for all transitions is crude, and those within an ion's own shell, which colour many such crystals, are missing. With Pa, spin–orbit coupling could lower the edge by anything from almost nothing to about 1.2 eV, and no value from this spectrum is corrected for that. If p, d or f levels of Pa form a band edge, spin–orbit coupling mixes them, which can brighten a weak or forbidden transition, though not one that parity forbids. r²SCAN misplaces the f levels of Pa, so the transitions from or to them are unreliable.", "HSE06 can hold up moments and open a false gap in a compound of a 4d or 5d metal that is really a metal, as many ruthenates and molybdates are.", "The remaining notes are on the crystal's structure and ground state.", "The magnetic order is undecided, since the lowest states are too close to rank with confidence.", "The gap depends on the order: in r²SCAN and on the same k-points, another state, with opposed spins and no net moment, has a gap that is 0.23 eV wider.", "Without a U, the gap in r²SCAN of a compound with moments on an open d shell can be several times too narrow."]}, "run_times": {"this_property": ["HSE06 single point with band energies (10 atoms, 60 k-points, bands at 11 k-points, spin-polarised): 93 s on 16 vCPUs (AMD EPYC).", "r²SCAN single point with independent-particle optics, 2 runs (10 atoms, 384 k-points, spin-polarised): 21 s (1 k-point for the optics, 29 empty bands) and 6.0 min (45 empty bands, k·p interpolation between the k-points) on 16 vCPUs.", "Together these used 2.1 vCPU-hours."]}}